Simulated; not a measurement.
{"formula": "Sr3Cu2Zn2Bi4", "space_group": "P-3m1", "property": "relaxed structure and formation energy", "method": {"name": "r²SCAN+rVV10", "program": "dft"}, "notes": ["A learned potential took the relaxation's first steps, and DFT finished it. No distortion of lower symmetry was looked for, except any that an order of spins or orbitals brings, so the crystal may be unstable against one.", "The values with spin–orbit coupling rest on a further run, with no atom moved. All the others leave it out. In our tests on four compounds of Pb, formation energies lay 0.12 eV per atom below measured enthalpies on average without the coupling, and 0.03 below with it.", "The hull is built from a list of measured and predicted phases of these elements, in the same method. Most of those were relaxed by a learned potential and then loosely by DFT, which in a few left the potential's cell as it was.", "In our tests the cohesive energies of 22 transition metals missed by 0.4 eV per atom on average, and a compound carries its elements' errors in proportion.", "Without spin–orbit coupling, which lowers free atoms of Tl, Pb, Bi and Po, the cohesive energy is too high.", "The states at the Fermi level are averaged over about 0.1 eV.", "A label such as Sr1 counts that element's sites, in the structure's order.", "Our list of phases has no other structure of this formula, so none was compared."], "structure": {"cell": {"a": 4.611, "c": 16.618}, "sites": [["Sr", "1a", 0, 0, 0], ["Sr", "2c", 0, 0, 0.2663], ["Cu", "2d", "1/3", "2/3", 0.1355], ["Zn", "2d", "1/3", "2/3", 0.5621], ["Bi", "2d", "1/3", "2/3", 0.3909], ["Bi", "2d", "1/3", "2/3", 0.8672]], "relaxed_in": "r²SCAN+rVV10", "before_relaxation": {"source": "a calculated one from the Alexandria database", "space_group": "P-3m1", "cell": {"a": 4.693, "c": 16.827}, "sites": [["Sr", "1a", 0, 0, 0], ["Sr", "2c", 0, 0, 0.2661], ["Cu", "2d", "1/3", "2/3", 0.1374], ["Zn", "2d", "1/3", "2/3", 0.563], ["Bi", "2d", "1/3", "2/3", 0.3904], ["Bi", "2d", "1/3", "2/3", 0.8676]]}}, "values": {"formation_energy_eV_per_atom": -0.535, "energy_above_hull_meV_per_atom": 82, "cohesive_energy_eV_per_atom": 3.05, "band_gap_eV": 0.0, "states_at_fermi_level_per_eV_per_atom": 0.02, "unenhanced_sommerfeld_coefficient_mJ_per_K2_per_mol_of_atoms": 0.05, "density_g_per_cm3": 7.36, "volume_Å3_per_atom": 27.81, "magnetic_order": "none", "formation_energy_with_spin_orbit_eV_per_atom": -0.511, "band_gap_with_spin_orbit_eV": 0.0, "states_at_fermi_level_with_spin_orbit_per_eV_per_atom": 0.01, "dimensions_of_bonding": 3, "is_polar": false, "nearest_neighbours_Å": {"Cu–Bi": 2.66, "Zn–Bi": 2.77, "Sr–Bi": 3.37}, "neighbours": {"Sr1": "6 Bi at 3.46 Å and 6 Cu at 3.49 Å", "Sr2": "6 Bi (3 at 3.37 and 3 at 3.47 Å), 3 Cu at 3.44 Å and 3 Zn at 3.90 Å", "Cu": "3 Bi at 2.66 Å and 6 Sr (3 at 3.44 and 3 at 3.49 Å)", "Zn": "4 Bi (3 at 2.77 and 1 at 2.84 Å), 3 Zn at 3.37 Å and 3 Sr at 3.90 Å", "Bi1": "4 Zn (3 at 2.77 and 1 at 2.84 Å) and 3 Sr at 3.37 Å", "Bi2": "3 Cu at 2.66 Å and 6 Sr (3 at 3.46 and 3 at 3.47 Å)"}, "lowest_mixture_of_other_formulas": [{"formula": "Sr2Bi3", "space_group": "Pnna", "share_of_atoms": 0.455, "formation_energy_eV_per_atom": -0.855, "structure_is_from": "the Materials Project"}, {"formula": "Sr2ZnBi2", "space_group": "Ibam", "share_of_atoms": 0.227, "formation_energy_eV_per_atom": -0.861, "structure_is_by_analogy": true}, {"formula": "Cu3Zn", "space_group": "Pm-3m", "share_of_atoms": 0.163, "formation_energy_eV_per_atom": -0.078, "structure_is_by_analogy": true}, {"formula": "Cu5Zn8", "space_group": "I-43m", "share_of_atoms": 0.155, "formation_energy_eV_per_atom": -0.129, "structure_is_from": "the Materials Project"}], "energy_above_that_mixture_meV_per_atom": 82}, "notes_on_the_results": {"notes": ["The formation energy is relative to fcc Sr (ferromagnetic in r²SCAN+rVV10, unlike the real metal; the moments lower that metal by about 8 meV per Sr atom), fcc Cu, hcp Zn and rhombohedral Bi.", "No lower state came from starting with parallel spins.", "It has no gap, as the valence and conduction bands overlap, by at least 0.27 eV.", "With spin–orbit coupling it has no gap, as the valence and conduction bands overlap by at least 0.18 eV. Without it there is none, as they overlap by at least 0.27 eV. The two overlaps come from different k-points, so a change in them needn't all be the coupling's."], "on_the_method": {"known_error": "On compounds with a large volume per atom in our tests, it missed measured formation enthalpies by 0.06 eV per atom and volumes by 1.7% on average. Its competing phases and elements may have used any of our builds. Put on one zero, their energies agreed within 0.13 meV per atom in nine of ten, but about one magnetic run in fifty ended in another state."}}, "run_times": {"relaxation_and_ground_state": ["The learned potential PET-MAD, first guess at the structure, which DFT may not use (11 atoms): 9 s on 4 vCPUs (Intel Xeon).", "r²SCAN+rVV10 single point, 2 runs (11 atoms): 12 s (144 k-points, light settings) and 14 s (36 k-points, spin-polarised) on 4 vCPUs (Intel Xeon).", "r²SCAN+rVV10 single point, 3 runs (11 atoms): from 4 s to 17 s (both of those: 144 k-points, spin-polarised, light settings) on 16 vCPUs, summing to 27 s.", "r²SCAN+rVV10 relaxation (11 atoms, 144 k-points, 6 steps): 11 s on 16 vCPUs (Intel Xeon).", "r²SCAN+rVV10 single point with band energies, 4 runs (11 atoms, 225 k-points): from 9 s (bands at 95 k-points) to 45 s (bands at 352 k-points) on 16 vCPUs (Intel Xeon), summing to 79 s.", "r²SCAN+rVV10 single point with density of states (11 atoms, 98 k-points, 784-point k-mesh for the density of states): 11 s on 16 vCPUs (Intel Xeon).", "r²SCAN+rVV10+SOC single point with density of states (11 atoms, 98 k-points, 784-point k-mesh for the density of states): 43 s on 16 vCPUs (Intel Xeon).", "r²SCAN+rVV10+SOC single point with band energies (11 atoms, 98 k-points, bands at 10 k-points): 20 s on 16 vCPUs (Intel Xeon).", "Together these used 53 vCPU-minutes."]}}